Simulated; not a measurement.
{"formula": "Cs2TiSe3", "space_group": "Cmcm", "property": "Bader charges", "method": {"name": "r²SCAN+rVV10, with Bader's analysis of the density", "program": "our DFT code", "known_error": "In our tests on over 100 crystals, our DFT code's and VASP's mean charges of an element differed by 0.01 e in the median, and by about 0.3 e at most, in perchlorates, where our DFT code's match a calculation with all the electrons."}, "notes": ["A Bader charge is not an oxidation state: in a salt it's usually smaller, and in an alloy it also counts how the atoms share the space.", "Our own script averages the atoms' charges, and gives any maximum of the density on a bond between two like atoms of a non-metal or metalloid to those atoms.", "The remaining notes are on the crystal's structure and ground state.", "The gap in r²SCAN+rVV10 is typically 20 to 30% too narrow, by our tests."], "values": {"mean_charges_e": {"Cs": 0.79, "Ti": 1.71, "Se": -1.1}, "mean_basin_volumes_Å3": {"Cs": 38.8, "Ti": 10.5, "Se": 39.2}}, "structure": {"cell": {"a": 12.816, "b": 9.414, "c": 6.821}, "sites": [["Cs", "8g", 0.1532, 0.1638, 0.25], ["Ti", "4c", 0, 0.5794, 0.25], ["Se", "4c", 0, 0.8296, 0.25], ["Se", "8e", 0.3672, 0, 0]], "relaxed_in": "r²SCAN+rVV10", "starting_structure": "a calculated one from the Alexandria database"}, "ground_state": {"method": "r²SCAN+rVV10", "program": "our DFT code", "energy_above_hull_meV_per_atom": 0, "magnetic_order": "none"}, "notes_on_the_results": {"notes": ["The remaining notes are on the crystal's structure and ground state.", "An estimate puts this formula's other structure higher. It rests on a stored DFT result in our DFT code's r²SCAN, shifted by a fit to the scale of our DFT code's r²SCAN+rVV10. Only the shift depends on a structure that a learned potential relaxed."]}, "run_times": {"this_property": ["Our DFT code, r²SCAN+rVV10 single point with Bader charges (12 atoms, 90 k-points): 87 s on 4 vCPUs (Intel Xeon)."]}}